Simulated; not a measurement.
{"fragment": "HfCpNCl2", "formula": "HfC5H5NCl2", "abbreviations": {"Cp": "cyclopentadienyl, C5H5"}, "face": "HfN(100)", "about": "Part of a network of reactions for the thermal atomic layer deposition of HfN on itself. The slab was cut from the crystal at rev-vdW-DF2's lattice (a = 4.529 Å), and is 6.9 Å thick, with its lowest 50% of atoms held and Hf and N outermost. In rev-vdW-DF2 it had the lowest surface energy of 6 endings with the film's own formula, of 6 low-index faces that aren't polar, each in its smallest cell. In rev-vdW-DF2's tests of this slab with Cl, CO and an adatom, a finer k-mesh than the energies' moved an energy of adsorption by up to 0.02 eV (1.1%), a wider cell (where the site was the same) by 0.01 eV (0.6%), and more held layers by 0.07 eV (3.0%), where the percentages are of those energies' mean size. Its low work function can bring the program's warning of density in the vacuum, but 7.5 Å more vacuum moved the energies of NH₃, NH₂ and Br by at most 0.001 eV (0.1% of their binding). Vibrations are taken on a rigid slab, so by the reduced mass the stretch of a bond to one of its N, other than H's, can be a quarter or more too low.", "method": "Plane-wave PAW DFT. rev-vdW-DF2 made the structures and vibrations, from starts that learned potentials proposed, and r²SCAN+rVV10, optB88-vdW and RPBE are single points on those structures. optB88-vdW is close kin to rev-vdW-DF2, so their agreement shows little, and RPBE has no dispersion, so it binds large fragments too weakly. A star marks what is adsorbed. Each fragment is alone in its cell on a clean face, where a film that grows is crowded and rough. Energies are electronic, with no zero-point energy unless they say so. The slab is Hf40N40, with its lowest 40 atoms held, in a cell of 1.03 nm² by 25 Å, with a dipole correction. Its k-mesh is 2×2 shifted for structures and 3×3 for energies, which are extrapolated from a Gaussian smearing of 0.2 eV. Each energy had a search for lower electronic states. rev-vdW-DF2's also tested for a magnet, and the other methods have spin only where it found one. Free molecules and solids were relaxed in rev-vdW-DF2 too, in cells and meshes of their own, and each method has one cutoff for them and the slab. Atoms count as bonded within 1.22 times the sum of their covalent radii plus 0.1 Å, and hollows of different stacking aren't told apart. Wavenumbers are with the slab held still, so by the reduced mass the stretch of a bond to one of its atoms is too low, by up to about half where that atom is much the lighter.", "search": "The learned potential PET-MAD relaxed 112 starts, which were made by docking it at random sites. It then tried 96 changes to the lowest. Another learned potential relaxed 144 more starts. DFT relaxed 5 of the proposed structures.", "known_errors": ["Against 9 binding energies of H, O and small molecules on Ru, Rh and Ir, derived from measurements, the mean absolute error was 0.33 eV (29% of the mean size) in rev-vdW-DF2, 0.49 (43%) in r²SCAN+rVV10, 0.33 (29%) in optB88-vdW and 0.29 (25%) in RPBE. In rev-vdW-DF2, all of them were too strong. RPBE's error is mostly that of NH₃ and two alkanes, which it binds too weakly or not at all. In rev-vdW-DF2, 7 differences between them of over 0.2 eV (0.61 on average) were 25% off, and 100% had the right sign. So rev-vdW-DF2 missed our pass mark (0.2 eV and 25%, with differences under 50% off and 85% right in sign). Trends between faces are barely tested. No measured case had a halogen, a precursor or a large ligand, or was on Mo or a compound.", "In all 26 whole reactions that were checked against tabulated enthalpies (of metal halides, carbonyls and RuO₄), all four methods put the way from the gaseous precursor to the film too far uphill, by a mean 1.6 to 1.9 eV a molecule (47% to 57% of the mean size). Their spread doesn't show this error, and how it's shared among the steps is unknown.", "A random 75 early fragments were searched again, about three times as hard and from another seed. In rev-vdW-DF2 that found a state over 0.1 eV lower (3% of a mean formation energy) in 6 of them, by at most 0.8 eV. The larger ones among them had had about 50 to 65 starts on PET-MAD, where later ones have 112."], "first_starts_that_became_something_else_on_PET-MAD": {"Hf(cyclo[CH(N)CHCHCHCH])Cl2*": 26, "Hf([CH]1[CH][CH]2[N][CH]2[CH]1)Cl2*": 3, "HfCpNCl* + Cl*": 2, "Hf(cyclo[CCHCHCHCH])(NH)Cl2*": 1, "others": 1}, "formation_energy_eV": {"reaction": "Hf(solid) + 5 CH4(g) + 2 HCl(g) + NH3(g) → HfCpNCl2* + 10 H2(g)", "rev-vdW-DF2": -1.21, "r²SCAN+rVV10": -1.4, "optB88-vdW": -1.78, "RPBE": 1.35, "range": "3.13 eV, 218% of their mean size (0.57 eV without RPBE)", "signs": "differ, but only by RPBE's"}, "in_rev-vdW-DF2": {"bonded": "Hf to 4 Hf and 1 N; C to 1 Hf; Cl to 1 Hf (×2); N to 1 Hf", "bonds_to_the_slab_Å": {"Hf1–N(s)": [2.28], "Hf1–Hf(s)": [3.05, 3.27, 3.43, 3.51], "C2–Hf(s)": [2.8], "Cl12–Hf(s)": [2.59], "Cl13–Hf(s)": [2.52], "N14–Hf(s)": [1.94]}, "own_bonds_Å": {"Hf1–C2": 2.52, "Hf1–C4": 2.52, "C2–C4": 1.43, "Hf1–C6": 2.56, "C4–C6": 1.41, "Hf1–C8": 2.63, "C6–C8": 1.43, "Hf1–C10": 2.65, "C2–C10": 1.44, "C8–C10": 1.4, "Hf1–Cl12": 2.59, "Hf1–Cl13": 2.94, "Hf1–N14": 1.91}, "bader_charge_e": -1.4, "bader_charges_e": {"Hf1": 2.03, "C2": -0.32, "C4": -0.11, "C6": -0.15, "C8": -0.13, "C10": -0.11, "Cl12": -0.71, "Cl13": -0.73, "N14": -1.39}, "work_function_eV": {"clean": 2.87, "with_it": 3.7}, "d_band_centre_of_the_bonded_atoms_when_clean_eV": 1.44, "largest_move_of_a_slab_atom_Å": 0.36, "wavenumbers_cm-1": "56 67 81 83 97 108 121 146 151 185 216 240 244 249 257 282 593 600 633 746 749 775 809 828 838 878 891 986 999 1049 1053 1113 1235 1335 1359 1409 1431 2976 3129 3140 3154 3159", "poses_and_their_eV_above_it_on_the_structures_mesh": [["Hf to 4 Hf and 1 N; C to 1 Hf; Cl to 1 Hf (×2); N to 1 Hf", 0.0], ["Hf to 1 Hf; Cl to 1 Hf (×2); N to 1 Hf", 0.06], ["Hf to 2 Hf; Cl to 1 Hf (×2); N to 2 Hf", 0.43]], "structure_Å": "Hf1 0.00 0.00 2.38; C2 2.30 -0.97 2.73; H3 3.04 -1.39 2.04; C4 1.39 -1.76 3.51; H5 1.08 -2.78 3.29; C6 0.92 -0.96 4.57; H7 0.18 -1.26 5.31; C8 1.55 0.32 4.48; H9 1.37 1.16 5.14; C10 2.43 0.30 3.39; H11 3.04 1.13 3.04; Cl12 -2.18 1.38 2.58; Cl13 0.85 2.81 2.46; N14 -1.06 -1.57 2.13; Hf(s) -2.08 1.30 -0.01; Hf(s) -1.09 -1.84 0.20; Hf(s) 1.01 2.36 -0.02; Hf(s) 2.05 -0.77 -0.05; N(s) -0.01 0.28 0.12"}, "run_times": ["a search for a fragment's poses with the learned potential PET-MAD (94 atoms): 858 s on 16 vCPUs (Intel Xeon).", "relaxations with a learned potential, and not DFT (94 atoms): 26 s on one shared H100.", "rev-vdW-DF2 relaxation of a slab, 6 runs (80 to 94 atoms): 41 to 1,358 s each on 16 vCPUs (AMD EPYC, Intel Xeon).", "rev-vdW-DF2 single point on a slab, with a search for lower electronic states, 4 runs (80 to 94 atoms): 50 to 1,046 s each on 16 vCPUs (AMD EPYC, Intel Xeon).", "r²SCAN+rVV10 single point on a slab, with a search for lower electronic states, 2 runs (80 to 94 atoms): 185 to 251 s each on 16 vCPUs (AMD EPYC).", "optB88-vdW single point on a slab, with a search for lower electronic states, 2 runs (80 to 94 atoms): 68 to 102 s each on 16 vCPUs (AMD EPYC).", "RPBE single point on a slab, with a search for lower electronic states, 2 runs (80 to 94 atoms): 60 to 120 s each on 16 vCPUs (AMD EPYC).", "rev-vdW-DF2 force constants of an adsorbate by finite differences in the DFT code, 3 runs (94 atoms): 550 to 616 s each on 16 vCPUs (AMD EPYC)."]}